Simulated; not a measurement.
{"material": "amorphous SiO₂/largely crystalline HfO₂ with an oxide layer of 50% Ag and 50% Mg", "family": "dipole layers between amorphous silica and largely crystalline hafnia", "design": {"dopant": "Mg", "codopant": "Ag", "share": 50}, "added_cations_1e14_per_cm2": {"Ag": 3.63, "Mg": 3.63}, "method": "Learned potentials made this structure. NEP89 quenched the two films, and PET-MAD relaxed them, and then, with every mass set to 25 u, melted the middle of the stack at 5000 K, held it at 3200 K for 4.5 ps, cooled it to 1400 K in 9 ps and then to 100 K, and relaxed it. r²SCAN at 500 eV (PAW, Γ point, dipole correction) then relaxed it for up to 12 steps, towards 0.12 eV/Å. Atoms tagged 0 stayed where the potentials put them, and those tagged 2 moved as one body. The undoped stacks' and crystalline oxides' values were calculated beforehand in the DFT code, with the same PAW files. A threshold shift is the vacuum step of a blank, which is the same stack with a layer of HfO₂, less this stack's.", "check_against_measurements": "This method missed its check: for six elements, differences between mean shifts were 0.32 V off, where 0.25 was allowed and predicting no change gives 0.44. That supports a large change's direction, and not its size. The other quantities are unchecked. No measured shift was compared for Ag.", "limits": "There is no silicon channel, gate metal or fixed charge, and the layer was put at the interface by hand. The potentials have no explicit long-range electrostatics. PET-MAD's energies favour large dipoles more than r²SCAN's do, so it probably exaggerates differences between layers. The slab's free faces can set its gap. The melt's height is fixed by an assumed volume for each oxide, which the added thickness mostly repeats.", "note": "This is one small glass. Its step scatters from glass to glass by 0.6 to 1.2 V, depending on the layer, so only the mean of many is a prediction. A state's shares are as the DFT code divides it among the atoms, and another division would give other shares.", "zero_of_the_shifts": "The blank only adds HfO₂ to HfO₂, which should shift nothing, yet its vacuum step lies 0.26 ± 0.05 V from that of the stack with no layer, for an unknown cause. So the zero of these shifts is unsure by about that much, and those from the blank were mostly more negative than the measured ones.", "threshold_shift_of_all_cells_V": {"mean": -0.776, "standard_error": 0.081, "cells": 123, "mean_from_the_stack_with_no_layer": -0.506}, "r2SCAN": {"vacuum_step_hafnia_less_silica_eV": 0.06, "slab_gap_eV": 2.323, "highest_filled_state_shares": {"O": 0.55, "Si": 0.01, "Hf": 0.02, "Ag": 0.41, "Mg": 0.01}, "lowest_empty_state_shares": {"O": 0.4, "Si": 0.04, "Hf": 0.02, "Ag": 0.53, "Mg": 0.02}, "threshold_shift_V": -1.683, "largest_force_left_eV_per_angstrom": 0.074, "dopants": {"Ag": {"effective_coordination_number": 3.46, "oxygen_bond_angstrom": 2.403, "share_of_its_oxygens_on_Si": 0.55, "share_of_its_oxygens_on_Hf": 0.55}, "Mg": {"effective_coordination_number": 3.94, "oxygen_bond_angstrom": 1.999, "share_of_its_oxygens_on_Si": 0.77, "share_of_its_oxygens_on_Hf": 0.38}}, "Si_O_Si_bridges": 43, "oxygens_on_one_Si": 10, "O_O_bonds": 0}, "structure_from_the_learned_potentials": {"cell_angstrom": [10.5, 10.5, 28.0], "elements": "O Si O Si O O O Si Si Si Si O O O O O O O Si O O O O O O O O Si Si O O O Si Si Si Si O O O O O Si O Si Si O O Si O O O Si Si Si O O Si O O O O O O O O O O Si Si O O Si O O O O Hf O Hf O Hf O O O O O O O Hf O O O O Hf O Hf Hf Hf Hf Hf O O O O O O O O Hf Hf O O O O O O O O Hf Hf O O Hf O Hf O O Hf O Hf O Hf O O Hf O Hf O Hf Hf O Hf O O O Ag Mg O O O Ag O Ag Ag Mg Mg O Mg", "tags": "11100011011101111000110011011101001011001111000111100000000100000100000112211211111112122112122122112222121111211122211212222222211211212212112211111111111111", "positions_angstrom": [[6.434, 4.875, 12.842], [5.133, 4.906, 14.001], [5.414, 10.473, 11.451], [8.991, 2.382, 6.517], [5.299, 9.043, 7.416], [9.316, 6.219, 5.431], [2.964, 0.753, 13.503], [9.352, 1.839, 11.475], [4.609, 7.704, 7.999], [2.342, 5.745, 12.81], [5.085, 1.517, 11.074], [1.814, 10.333, 10.268], [9.418, 9.768, 7.779], [10.223, 3.112, 10.959], [7.308, 5.502, 10.257], [2.979, 6.717, 11.648], [4.184, 5.247, 9.827], [3.86, 3.095, 8.304], [1.38, 1.75, 6.876], [6.755, 5.609, 5.424], [3.612, 4.639, 13.228], [4.431, 7.81, 9.585], [10.026, 8.776, 5.43], [5.055, 3.831, 6.165], [5.238, 2.237, 12.494], [8.464, 1.302, 10.214], [8.08, 2.36, 7.871], [4.25, 6.643, 10.685], [0.435, 4.52, 10.584], [8.083, 7.005, 12.423], [10.437, 7.407, 7.629], [6.1, 2.313, 10.003], [5.292, 5.45, 6.097], [2.692, 6.386, 6.448], [2.686, 0.918, 9.571], [8.342, 5.941, 9.057], [5.549, 6.857, 11.617], [9.826, 5.472, 9.792], [0.071, 2.704, 6.79], [8.96, 0.892, 5.813], [1.783, 4.208, 9.719], [2.192, 9.815, 13.766], [1.027, 5.091, 12.034], [0.574, 9.777, 11.162], [9.948, 10.167, 6.28], [8.339, 5.241, 7.616], [8.464, 3.611, 5.598], [7.34, 1.65, 9.148], [10.228, 0.51, 11.77], [1.234, 9.143, 12.503], [8.482, 2.191, 12.776], [4.161, 2.634, 6.782], [5.199, 0.071, 7.931], [8.218, 5.172, 5.997], [0.951, 0.298, 6.278], [2.693, 2.35, 6.111], [10.4, 7.28, 5.998], [2.547, 5.174, 7.541], [3.906, 0.121, 8.91], [10.209, 8.791, 10.125], [8.208, 7.57, 8.898], [5.4, 6.366, 7.464], [3.919, 6.022, 5.414], [6.625, 0.3, 8.639], [1.715, 1.569, 8.44], [3.496, 1.831, 10.66], [4.995, 1.237, 6.805], [9.597, 8.398, 8.628], [3.162, 4.442, 8.869], [3.12, 7.67, 7.342], [1.366, 6.71, 5.596], [6.956, 6.059, 11.776], [2.337, 1.169, 16.885], [1.614, 9.797, 22.582], [1.615, 6.299, 22.586], [10.358, 4.54, 16.951], [3.71, 4.549, 18.49], [1.613, 2.796, 22.582], [6.349, 9.842, 17.006], [10.39, 6.282, 18.915], [3.747, 1.032, 18.415], [2.596, 6.297, 18.753], [2.615, 2.799, 18.795], [5.166, 6.375, 18.894], [7.849, 2.809, 18.658], [4.02, 4.549, 20.573], [7.839, 9.813, 18.482], [9.269, 4.554, 20.571], [2.765, 8.047, 22.158], [1.946, 6.454, 14.174], [10.364, 9.809, 18.839], [9.273, 8.047, 20.573], [1.2, 9.791, 15.024], [2.762, 1.047, 22.155], [6.54, 1.05, 20.769], [1.14, 6.259, 17.313], [0.179, 9.797, 21.053], [5.43, 6.298, 21.057], [3.746, 8.059, 18.433], [8.977, 8.078, 18.368], [9.266, 1.053, 20.57], [1.294, 4.549, 20.768], [9.306, 9.801, 22.521], [9.304, 2.801, 22.522], [6.219, 9.925, 14.862], [9.307, 6.299, 22.528], [7.544, 4.57, 16.818], [10.392, 7.992, 16.942], [1.123, 9.854, 17.052], [8.956, 4.565, 18.402], [6.544, 4.55, 20.767], [2.41, 7.852, 16.775], [10.383, 2.806, 18.931], [5.419, 3.457, 14.68], [4.016, 1.048, 20.572], [6.866, 6.298, 22.585], [4.056, 9.8, 22.53], [2.599, 9.769, 18.515], [6.358, 2.847, 17.249], [8.011, 1.049, 22.154], [5.013, 8.052, 16.842], [4.056, 6.296, 22.526], [8.016, 8.048, 22.156], [1.299, 8.048, 20.766], [2.762, 4.546, 22.156], [6.863, 2.801, 22.583], [6.546, 8.047, 20.768], [5.426, 2.8, 21.056], [6.865, 9.797, 22.583], [8.972, 1.041, 18.388], [10.36, 1.107, 16.935], [5.427, 9.798, 21.057], [7.856, 6.321, 18.634], [5.141, 9.788, 18.822], [0.177, 2.799, 21.053], [7.548, 7.996, 16.739], [8.014, 4.549, 22.156], [1.291, 1.048, 20.766], [1.165, 2.809, 17.373], [0.179, 6.3, 21.056], [5.158, 2.773, 18.917], [6.36, 6.294, 17.209], [4.021, 8.054, 20.575], [4.053, 2.798, 22.525], [5.18, 6.242, 14.851], [7.215, 9.168, 11.4], [3.755, 2.507, 13.703], [5.098, 1.113, 16.923], [7.594, 1.153, 16.742], [3.508, 8.863, 13.901], [7.298, 8.176, 14.152], [2.324, 4.52, 16.914], [10.272, 7.278, 13.481], [8.071, 0.614, 14.397], [6.82, 2.966, 13.26], [4.872, 10.172, 13.401], [5.094, 4.565, 17.089], [3.583, 7.458, 15.21]]}, "structure_after_r2SCAN": {"cell_angstrom": [10.5, 10.5, 28.0], "elements": "O Si O Si O O O Si Si Si Si O O O O O O O Si O O O O O O O O Si Si O O O Si Si Si Si O O O O O Si O Si Si O O Si O O O Si Si Si O O Si O O O O O O O O O O Si Si O O Si O O O O Hf O Hf O Hf O O O O O O O Hf O O O O Hf O Hf Hf Hf Hf Hf O O O O O O O O Hf Hf O O O O O O O O Hf Hf O O Hf O Hf O O Hf O Hf O Hf O O Hf O Hf O Hf Hf O Hf O O O Ag Mg O O O Ag O Ag Ag Mg Mg O Mg", "tags": "11100011011101111000110011011101001011001111000111100000000100000100000112211211111112122112122122112222121111211122211212222222211211212212112211111111111111", "positions_angstrom": [[6.402, 4.85, 12.759], [5.051, 4.988, 13.827], [5.361, 10.505, 11.257], [8.991, 2.382, 6.517], [5.299, 9.043, 7.416], [9.316, 6.219, 5.431], [2.747, 0.913, 13.219], [9.321, 1.848, 11.442], [4.609, 7.704, 7.999], [2.221, 5.774, 12.71], [5.064, 1.574, 11.003], [1.79, 10.317, 10.218], [9.418, 9.768, 7.779], [10.182, 3.091, 10.858], [7.252, 5.49, 10.193], [2.853, 6.735, 11.537], [4.185, 5.249, 9.806], [3.86, 3.095, 8.304], [1.38, 1.75, 6.876], [6.755, 5.609, 5.424], [3.53, 4.688, 13.095], [4.416, 7.818, 9.578], [10.026, 8.776, 5.43], [5.055, 3.831, 6.165], [5.202, 2.18, 12.487], [8.429, 1.276, 10.21], [8.08, 2.36, 7.871], [4.178, 6.644, 10.652], [0.404, 4.502, 10.534], [7.988, 7.082, 12.246], [10.437, 7.407, 7.629], [6.088, 2.369, 9.953], [5.292, 5.45, 6.097], [2.692, 6.386, 6.448], [2.696, 0.934, 9.554], [8.342, 5.941, 9.057], [5.446, 6.805, 11.615], [9.813, 5.476, 9.76], [0.071, 2.704, 6.79], [8.96, 0.892, 5.813], [1.768, 4.212, 9.693], [2.017, 9.989, 13.532], [0.949, 5.051, 11.986], [0.549, 9.798, 11.059], [9.948, 10.167, 6.28], [8.339, 5.241, 7.616], [8.464, 3.611, 5.598], [7.323, 1.66, 9.136], [10.236, 0.536, 11.704], [1.189, 9.091, 12.345], [8.463, 2.203, 12.737], [4.161, 2.634, 6.782], [5.199, 0.071, 7.931], [8.218, 5.172, 5.997], [0.951, 0.298, 6.278], [2.693, 2.35, 6.111], [10.4, 7.28, 5.998], [2.547, 5.174, 7.541], [3.906, 0.121, 8.91], [10.192, 8.79, 10.089], [8.208, 7.57, 8.898], [5.4, 6.366, 7.464], [3.919, 6.022, 5.414], [6.625, 0.3, 8.639], [1.715, 1.569, 8.44], [3.482, 1.897, 10.601], [4.995, 1.237, 6.805], [9.597, 8.398, 8.628], [3.162, 4.442, 8.869], [3.12, 7.67, 7.342], [1.366, 6.71, 5.596], [6.892, 6.062, 11.704], [1.797, 1.428, 16.392], [1.033, 10.067, 22.065], [1.034, 6.569, 22.069], [9.83, 4.804, 16.443], [3.148, 4.801, 18.001], [1.032, 3.067, 22.065], [5.868, 10.124, 16.515], [9.854, 6.587, 18.366], [3.226, 1.308, 17.905], [2.049, 6.548, 18.247], [2.038, 3.054, 18.294], [4.603, 6.648, 18.403], [7.3, 3.099, 18.181], [3.438, 4.82, 20.055], [7.316, 10.085, 17.979], [8.688, 4.825, 20.054], [2.184, 8.318, 21.64], [1.822, 6.528, 14.042], [9.828, 10.047, 18.315], [8.692, 8.317, 20.056], [0.825, 10.06, 14.613], [2.181, 1.318, 21.638], [5.959, 1.32, 20.252], [0.647, 6.502, 16.795], [-0.402, 10.067, 20.536], [4.849, 6.569, 20.54], [3.229, 8.333, 17.962], [8.459, 8.324, 17.861], [8.685, 1.324, 20.053], [0.713, 4.82, 20.251], [8.725, 10.071, 22.004], [8.723, 3.072, 22.005], [6.128, 10.156, 14.466], [8.726, 6.569, 22.011], [7.027, 4.846, 16.341], [9.862, 8.246, 16.337], [0.645, 10.115, 16.649], [8.419, 4.834, 17.897], [5.963, 4.821, 20.249], [1.907, 8.154, 16.334], [9.822, 3.045, 18.393], [5.303, 3.544, 14.568], [3.435, 1.319, 20.055], [6.286, 6.569, 22.068], [3.476, 10.07, 22.013], [2.067, 10.055, 18.082], [5.816, 3.126, 16.748], [7.43, 1.32, 21.637], [4.537, 8.305, 16.388], [3.476, 6.567, 22.008], [7.435, 8.318, 21.639], [0.718, 8.319, 20.249], [2.181, 4.817, 21.639], [6.282, 3.071, 22.066], [5.966, 8.318, 20.251], [4.845, 3.07, 20.539], [6.284, 10.068, 22.066], [8.415, 1.338, 17.896], [9.796, 1.33, 16.38], [4.846, 10.068, 20.54], [7.329, 6.584, 18.178], [4.591, 10.082, 18.315], [-0.404, 3.07, 20.536], [7.07, 8.236, 16.285], [7.433, 4.82, 21.639], [0.71, 1.318, 20.248], [0.627, 3.075, 16.861], [-0.402, 6.57, 20.539], [4.576, 3.011, 18.389], [5.852, 6.555, 16.754], [3.44, 8.325, 20.058], [3.472, 3.069, 22.008], [5.052, 6.4, 14.557], [7.108, 9.146, 11.224], [3.658, 2.554, 13.656], [4.54, 1.36, 16.341], [7.063, 1.473, 16.281], [3.336, 9.083, 13.764], [7.302, 8.36, 13.912], [1.795, 4.752, 16.41], [10.165, 7.918, 13.996], [8.487, 0.456, 14.478], [6.797, 2.897, 13.309], [4.722, 10.31, 13.148], [4.538, 4.853, 16.621], [3.316, 7.591, 14.922]]}, "run_times": ["melt and quench of 2 cells with the learned potential PET-MAD, 64 runs (158 atoms): 2,712 to 5,168 s each on 4 vCPUs (AMD EPYC, Intel Xeon).", "r²SCAN relaxation, 124 runs (158 atoms): 103 to 993 s each on 16 vCPUs (AMD EPYC, Intel Xeon).", "HSE06 single point, 3 runs (158 atoms): 887 to 1,082 s each on 16 vCPUs (Intel Xeon)."]}